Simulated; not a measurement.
{"formula": "CeB2C", "space_group": "R-3m", "property": "magnetic ordering temperature, exchange couplings and magnons", "method": {"name": "r²SCAN linear response, with a classical Monte Carlo", "program": "The DFT code and UppASD 6.0.2"}, "notes": ["The spins are turned slightly, with all the electrons free to relax, and the energy is mapped on E = −Σ J e·e over pairs of unit vectors, so a positive J favours parallel spins.", "The response is on a k-mesh of 320 points, with 252 empty bands and a smearing of 0.1 eV.", "The Curie–Weiss temperature is much rougher than an ordering temperature, and can have the wrong sign where couplings compete.", "An element's sites are numbered as they come in the structure.", "The remaining notes are on the crystal's structure and ground state.", "r²SCAN leaves the 4f electron of trivalent Ce at the Fermi level, which can make an insulator a metal. A partly filled 4f shell has several states in r²SCAN, and a calculation can end in one that is up to 0.1 eV per atom above the lowest.", "r²SCAN can give a metal moments that are too large, or that the real one lacks, and can choose the wrong order."], "caution": "Some of these results are doubtful; see the notes after them.", "values": {"neel_temperature_K": null}, "structure": {"cell": {"a": 6.617, "c": 11.304}, "sites": [["Ce", "3a", 0, 0, 0], ["Ce", "6c", 0, 0, 0.3126], ["B", "18g", 0.2754, 0, 0.5], ["C", "9d", 0.5, 0, 0.5]], "relaxed_in": "r²SCAN", "starting_structure": "a measured one from the Crystallography Open Database"}, "ground_state": {"method": "r²SCAN", "program": "dft", "energy_above_hull_meV_per_atom": 0, "magnetic_order": "antiferromagnetic"}, "notes_on_the_results": {"notes": ["Because of the f moments of Ce, none of the figures below is given as a value.", "In this calculation it is a metal. Its spins are Ce1 0.60 μB, with what they induce around them. Spin–orbit coupling is left out, and the functional describes the f moments of Ce badly, so what follows may be far from the truth.", "The chief couplings in meV, each with the first atom's number of such neighbours and how their spins lie: Ce1–Ce1 −1.78 (6 at 5.37 Å, opposed), +0.53 (6 at 6.62 Å, parallel), −0.05 (6 at 8.45 Å, parallel), +0.24 (6 at 8.52 Å, opposed).", "All of one atom's couplings add up to: Ce1 +12.2 meV. In such a sum each counts as positive where it favours this order. The model fades them out between 7 and 14 Å, and each sum is of the faded ones, though the chief couplings are given whole. In the model, parallel spins lie 9.6 meV per spin above this order, with the structure held.", "In the model this order is stable against every small turn, so no spiral, canting or other order lies lower.", "In a classical Monte Carlo (UppASD) it orders at 34 K, against 47 K in mean field. Moments this small change their size as they turn, which the model leaves out, so the temperatures may be wrong by a factor of two or more. The Curie–Weiss temperature is −27 K.", "Magnons, by UppASD's linear spin-wave theory without anisotropy: their band is 46 meV wide, and long waves travel at 16 km/s. The higher magnons would be broadened by the electrons' spin flips.", "The remaining notes are on the crystal's structure and ground state.", "Learned potentials relaxed some other structures of this formula and put them higher, and DFT didn't calculate them, so one may still be lower."]}, "run_times": {"this_property": ["r²SCAN single point (24 atoms, 4×4×4 k-mesh, spin-polarised, light settings): 73 s on 4 vCPUs (AMD EPYC).", "r²SCAN single point with exchange couplings (24 atoms, 320 k-points, spin-polarised): 17 min on 16 vCPUs (AMD EPYC).", "UppASD, classical Heisenberg Monte Carlo temperature scan with the model's ground state and spin waves (2 spins and 80 couplings per cell, supercells of some thousands of spins): 23 s on 16 vCPUs (AMD EPYC).", "Together these used 4.7 vCPU-hours."]}}